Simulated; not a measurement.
{"formula": "Cr4PtGa17", "space_group": "F-43m", "property": "orbital make-up of the electronic states", "method": {"name": "r²SCAN, with Löwdin's projections of the states", "program": "our DFT code", "known_error": "In our tests on 61 crystals, our DFT code and VASP agreed within 0.05 eV on a centre and 1 point on a share nine times in ten, but another choice of orbitals often changes a share by 10 to 60% of itself, and typically moves a centre by 0.1 eV, or by 0.3 for an early metal's d and 0.7 for a metal's p."}, "notes": ["Our DFT code projects the states on free atoms' orbitals, made orthogonal by Löwdin's method, and our own script averages over energy, so counts and shares are approximate.", "A shell's centre is the mean energy of the middle 80% of its filled states, over all its element's atoms, and its marks are the means around their 10% and 90% points. Its count includes its share of the bonds, so a formally empty shell has one too.", "Energies are from the Fermi level, and states are counted down to −12 eV, or −17 for Cr 3d, Ga 4s and Ga 4p. A shell may have gaps between its marks, so its centre is a mean and needn't be a level. Weight in a distant band can pull a mark far out, and the centre too.", "Densities of states are of both spins, and are converged to about 5%, except beside narrow peaks and in dips. Those at the Fermi level are averaged over about 0.1 eV, so beside a steep edge they take in its tail.", "The rest of the states lies in shells that aren't named, such as most elements' outer s, or in no orbital, as between the atoms. Most metals' empty p shells aren't projected on, so their neighbours' counts and shares take in part of that weight.", "These states are calculated without spin–orbit coupling, which would split Pt 5d.", "The remaining notes are on the crystal's structure and ground state.", "r²SCAN puts the magnetic metals Cr, Fe and Co too low in energy beside many of their compounds, so one that has been made can seem unstable, most of all where that element is among its competing phases.", "r²SCAN can give a metal moments that are too large, or that the real one lacks, and can choose the wrong order."], "caution": "The crystal's structure or ground state is in some doubt; see the notes after the results.", "structure": {"cell": {"a": 11.317}, "sites": [["Cr", "16e", 0.5945, 0.5945, 0.5945], ["Pt", "4a", 0, 0, 0], ["Ga", "4c", 0.25, 0.25, 0.25], ["Ga", "16e", 0.3724, 0.3724, 0.3724], ["Ga", "24f", 0.216, 0, 0], ["Ga", "24g", 0.5665, 0.25, 0.25]], "relaxed_in": "r²SCAN", "starting_structure": "a calculated one from the Open Quantum Materials Database"}, "values": {"filled_shells": {"Cr 3d": {"electrons_per_atom": 5.4, "centre_eV": -1.78, "lower_mark_eV": -4.6, "upper_mark_eV": -0.3}, "Pt 5d": {"electrons_per_atom": 8.8, "centre_eV": -4.04, "lower_mark_eV": -5.7, "upper_mark_eV": -2.7}, "Ga 4s": {"electrons_per_atom": 1.1, "centre_eV": -6.23, "lower_mark_eV": -9.9, "upper_mark_eV": -2.1}, "Ga 4p": {"electrons_per_atom": 2.0, "centre_eV": -3.82, "lower_mark_eV": -8.7, "upper_mark_eV": -0.8}}, "states_at_the_fermi_level_per_eV_per_atom": 0.37, "mean_states_per_eV_per_atom_in_ranges_from_the_fermi_level": {"−1.5 to 0 eV": 0.55, "−0.3 to 0 eV": 0.54, "0 to 0.3 eV": 0.15, "0 to 1.5 eV": 0.39}, "shares_at_the_fermi_level_percent": {"Cr 3d": 57, "Ga 4p": 34, "Ga 4s": 5, "Pt 5d": 1, "the rest": 2}, "states_at_the_fermi_level_per_eV_per_atom_of_its_element": {"Cr 3d": 1.16, "Pt 5d": 0.084, "Ga 4s": 0.025, "Ga 4p": 0.16}}, "ground_state": {"method": "r²SCAN", "program": "our DFT code", "energy_above_hull_meV_per_atom": 39, "magnetic_order": "antiferromagnetic", "kind_of_order_is_decided_in_this_method": false}, "notes_on_the_results": {"notes": ["Within 1.5 eV of the Fermi level the density of states, per eV and atom and averaged over about 0.1 eV, is highest (0.75) at −1.25 eV. It stays above half of that from −2.73 to −0.03 eV, which reaches beyond those 1.5 eV. Unaveraged, it is under 0.002, as in a gap or a very light band, from about +0.29 to +0.54 eV.", "The remaining notes are on the crystal's structure and ground state.", "The magnetic order is undecided, since the lowest states are too close to rank with confidence."]}, "run_times": {"this_property": ["Our DFT code, r²SCAN single point with density of states (22 atoms, 7×7×7 k-mesh, 12×12×12 k-mesh for the density of states, spin-polarised): 23 min on 16 vCPUs (Intel Xeon)."]}}